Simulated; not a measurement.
{"material": "amorphous Nb₆₆Si₂₁Hf₁₃ oxide", "family": "optical oxide films and glasses", "design": {"base": "Nb", "second": "Hf", "second_percent": 13, "third": "Si", "third_percent": 21, "fourth": null, "fourth_percent": 0}, "nominal_atomic_percent": {"Hf": 3.9, "Nb": 19.82, "O": 69.97, "Si": 6.31}, "method": "One cell of this glass, which learned potentials quenched from the melt and DFT then relaxed. One cell's values scatter about the glass's. Springs kept the hot anions from pairing. So fast a quench leaves more disorder than a real glass has, and the composition may really crystallise or unmix. VASP then calculated the cells in r²SCAN+rVV10 at one k-point, without spin. A cell counts as relaxed if no force is over 0.15 eV/Å. A learned potential proposes how the ions follow a strain or a field, and directions in which it slides are pinned. That can leave one cell's modulus a fifth too high. The moduli are Voigt's averages, an upper bound. Neighbours are counted within 1.32 times the cation's usual distance to its three nearest anions, and their means are over the cations. The mean bond length averages each kind of bond's median. The formation energy is from the elements' crystals and molecules, whose runs had their own cutoff and k-meshes, with no correction. The electrons' responses are plain r²SCAN's. The spectrum is of independent electrons on a finer mesh, with the empty bands raised by HSE06's shift. Tauc's line is fitted where α is 30,000 to 200,000 per cm, and no gap is given where it ends well below the cells' lowest transitions. The index is at 633 nm, from ε∞ in a finite field, with that spectrum's dispersion.", "check_against_measurements": {"summary": "Against measurements on dense films and bulk glasses of oxides and oxynitrides, this method's mean error, and its root-mean-square error in a change, were: density 1% low and 5% (45 cases); Young's modulus 18% low and 21% (29 cases); index 1% high and 3% (34 cases); dielectric constant κ 3% low and 37% (76 cases); Tauc gap 13% low and 23% (31 cases, and 1 with no value). Over amorphous materials of all sorts, they were 1% high and 2% for 50 bond lengths, and 1% high and 13% for 53 coordination numbers. No formation energy or thermal conductivity was compared.", "properties": {"density": {"bar": "met", "least_change_taken_as_resolved": "12%"}, "Young's modulus": {"bar": "missed, with an error in a change of 21% (23% among films), against a bar of 11% and 64% for predicting no change", "least_change_taken_as_resolved": "26%"}, "refractive index": {"bar": "missed, with an error in a change of 4.1% among films, against a bar of 3.5% and 19% for predicting no change", "least_change_taken_as_resolved": "7%"}, "dielectric constant κ": {"bar": "missed, with an error in a change of 37% (45% among films), against a bar of 15% and 90% for predicting no change", "least_change_taken_as_resolved": "57%"}, "Tauc gap": {"bar": "missed, with an error in a change of 23%, against a bar of 9% and 39% for predicting no change", "least_change_taken_as_resolved": "26%"}, "mean bond length": {"bar": "missed, with an error in a change of 2.7% among films, against a bar of 2% and 22% for predicting no change", "least_change_taken_as_resolved": "4%"}, "mean coordination number": {"bar": "missed, with an error in a change of 13% (15% among films), against a bar of 10% and 69% for predicting no change", "least_change_taken_as_resolved": "17%"}}}, "atoms_in_the_cell": {"Hf": 4, "Nb": 20, "O": 70, "Si": 6}, "density_g_per_cm3": 4.266, "youngs_modulus_gpa": 58.912, "mean_coordination": 5.3, "mean_bond_length_angstrom": 1.924, "formation_energy_ev_per_atom": -2.968, "static_dielectric_constant": 17.875, "refractive_index": 1.99, "tauc_gap_ev": 4.337, "bulk_modulus_gpa": 42.292, "shear_modulus_gpa": 23.233, "electronic_dielectric_constant": 3.781, "hse06_gap_between_levels_at_gamma_ev": 4.179, "failures": [], "structure_from_the_learned_potential": {"cubic_cell_side_angstrom": 11.537, "positions_angstrom": {"Hf": [[0.907, 6.278, 6.236], [8.293, 5.312, 5.386], [8.198, 7.913, 10.005], [2.698, 10.069, 2.617]], "Nb": [[7.824, 2.47, 10.634], [5.047, 9.748, 11.281], [9.729, 4.847, 8.553], [4.309, 0.083, 4.919], [8.0, 11.033, 9.43], [5.644, 1.27, 7.709], [3.932, 8.301, 5.308], [5.571, 5.516, 10.575], [4.006, 7.366, 1.493], [3.58, 4.367, 7.997], [1.029, 1.853, 1.574], [9.661, 11.512, 6.218], [7.21, 10.244, 4.142], [2.615, 3.514, 4.802], [0.968, 3.138, 10.11], [7.521, 2.1, 4.483], [5.668, 1.035, 1.86], [9.961, 8.353, 5.713], [7.491, 7.576, 1.595], [3.344, 3.92, 1.569]], "O": [[7.58, 8.667, 3.096], [1.489, 2.719, 6.099], [3.355, 9.195, 0.849], [4.761, 8.734, 6.964], [5.581, 9.545, 4.633], [2.869, 5.957, 1.644], [8.73, 0.288, 7.713], [5.987, 2.258, 3.248], [0.946, 9.156, 2.636], [11.072, 4.238, 7.088], [6.77, 1.317, 9.307], [6.612, 4.912, 4.402], [1.522, 5.029, 4.815], [4.018, 2.219, 1.504], [4.403, 7.004, 11.176], [4.462, 2.562, 8.233], [10.749, 7.106, 6.991], [4.515, 9.486, 9.484], [4.32, 0.17, 6.821], [6.666, 1.901, 0.487], [9.103, 9.545, 9.243], [8.427, 7.34, 5.603], [11.022, 6.949, 2.351], [3.485, 1.682, 4.67], [6.371, 10.658, 8.083], [8.67, 8.334, 0.455], [6.991, 11.313, 2.473], [8.5, 6.095, 2.26], [9.961, 5.474, 4.327], [6.784, 4.051, 10.269], [8.467, 2.744, 2.902], [9.339, 6.367, 9.586], [8.403, 9.899, 5.632], [2.103, 5.448, 7.653], [0.531, 2.229, 8.493], [10.812, 1.841, 2.195], [4.87, 11.456, 0.219], [2.66, 3.694, 9.568], [1.927, 3.067, 2.94], [3.883, 4.108, 6.115], [4.103, 4.441, 3.455], [0.572, 1.621, 11.281], [3.009, 10.157, 4.761], [5.804, 8.586, 1.139], [8.519, 3.278, 5.438], [10.741, 10.027, 6.509], [4.325, 11.365, 2.859], [4.857, 5.477, 8.781], [8.83, 0.684, 10.536], [6.99, 6.606, 11.224], [11.385, 4.521, 9.899], [4.758, 6.64, 4.929], [10.493, 4.371, 2.013], [5.558, 6.396, 2.415], [8.375, 5.196, 7.355], [6.241, 0.338, 4.878], [10.074, 9.02, 3.835], [6.91, 9.941, 10.651], [8.692, 0.571, 4.581], [9.064, 3.284, 9.195], [6.65, 8.048, 8.728], [6.498, 2.171, 6.416], [4.67, 4.466, 0.294], [9.153, 2.97, 0.36], [1.788, 3.566, 0.533], [1.705, 0.25, 2.018], [0.185, 7.637, 4.79], [10.764, 1.536, 6.312], [3.581, 8.245, 3.222], [2.417, 7.625, 6.047]], "Si": [[5.274, 5.559, 3.824], [11.385, 8.229, 3.286], [5.601, 9.201, 8.265], [9.662, 2.978, 1.888], [0.133, 2.699, 6.984], [10.03, 5.73, 2.74]]}}, "structure_relaxed_by_dft": {"cubic_cell_side_angstrom": 11.454, "positions_angstrom": {"Hf": [[0.708, 6.128, 6.044], [8.288, 5.311, 5.26], [8.115, 7.862, 10.052], [2.711, 9.992, 2.596]], "Nb": [[7.794, 2.444, 10.516], [5.049, 9.655, 11.192], [9.651, 4.857, 8.469], [4.258, 0.007, 4.941], [7.994, 10.913, 9.273], [5.622, 1.322, 7.611], [3.925, 8.146, 5.243], [5.507, 5.479, 10.417], [4.011, 7.293, 1.446], [3.362, 4.332, 7.834], [0.955, 1.813, 1.605], [9.704, 0.118, 6.107], [7.175, 10.245, 4.149], [2.685, 3.449, 4.782], [0.832, 3.076, 10.064], [7.414, 2.202, 4.5], [5.613, 1.072, 1.837], [9.863, 8.382, 5.671], [7.418, 7.439, 1.706], [3.246, 3.897, 1.505]], "O": [[7.423, 8.611, 3.148], [1.801, 2.895, 6.51], [3.355, 9.126, 0.832], [4.699, 8.554, 6.94], [5.505, 9.573, 4.668], [2.836, 5.909, 1.637], [8.803, 0.387, 7.642], [5.836, 2.239, 3.271], [0.952, 9.111, 2.578], [11.037, 4.262, 7.006], [6.702, 1.261, 9.215], [6.584, 4.663, 4.367], [1.406, 4.789, 4.723], [3.983, 2.215, 1.402], [4.389, 7.044, 11.038], [4.424, 2.553, 8.109], [10.609, 7.102, 6.941], [4.513, 9.477, 9.397], [4.313, 0.126, 6.828], [6.648, 1.929, 0.488], [9.057, 9.401, 9.112], [8.348, 7.338, 5.458], [10.961, 6.915, 2.339], [3.286, 1.578, 4.726], [6.448, 10.444, 7.964], [8.643, 8.177, 0.597], [6.943, 11.27, 2.487], [8.445, 6.046, 2.658], [10.165, 5.466, 4.474], [6.706, 4.028, 10.155], [8.27, 2.783, 2.818], [9.227, 6.324, 9.535], [8.391, 9.911, 5.647], [1.999, 5.522, 7.532], [0.276, 2.16, 8.491], [10.654, 1.806, 2.245], [4.875, 11.361, 0.221], [2.491, 3.566, 9.4], [1.929, 3.0, 2.905], [3.959, 4.193, 5.985], [4.059, 4.356, 3.409], [0.503, 1.546, 11.24], [2.965, 10.02, 4.745], [5.801, 8.506, 1.161], [8.622, 3.285, 5.343], [10.749, 10.072, 6.378], [4.286, 11.313, 2.871], [4.664, 5.387, 8.696], [8.775, 0.672, 10.423], [6.939, 6.5, 11.242], [11.23, 4.519, 9.834], [4.897, 6.568, 4.839], [10.39, 4.342, 2.063], [5.566, 6.229, 2.348], [8.33, 5.218, 7.215], [6.192, 0.388, 4.938], [9.956, 9.032, 3.755], [6.937, 9.812, 10.575], [8.608, 0.644, 4.545], [8.941, 3.28, 9.06], [6.543, 7.849, 8.766], [6.499, 2.325, 6.365], [4.513, 4.469, 0.164], [9.13, 2.972, 0.319], [1.666, 3.547, 0.525], [1.673, 0.226, 2.038], [0.158, 7.68, 4.755], [10.931, 1.619, 6.061], [3.625, 8.163, 3.171], [2.404, 7.365, 5.785]], "Si": [[5.291, 5.408, 3.776], [11.274, 8.239, 3.235], [5.579, 9.048, 8.203], [9.537, 2.963, 1.884], [0.243, 2.731, 6.968], [10.049, 5.691, 2.862]]}}, "run_times": ["melt and quench on the learned potential PET-MAD-S 1.6 (with VASP's single points, to correct its pressure), 6 runs (100 to 103 atoms): 6,736 to 10,762 s each on 4 vCPUs (AMD EPYC).", "r²SCAN+rVV10 relaxation in VASP, 6 runs (100 to 103 atoms): 312 to 1,017 s each on 16 vCPUs (AMD EPYC, Intel Xeon).", "r²SCAN response to a field in VASP, 4 runs (100 to 103 atoms): 2,082 to 4,072 s each on 16 vCPUs (AMD EPYC, Intel Xeon).", "r²SCAN+rVV10 force constants in VASP, 4 runs (100 to 103 atoms): 574 to 943 s each on 16 vCPUs (AMD EPYC).", "r²SCAN+rVV10 elastic constants in VASP, 6 runs (100 to 103 atoms): 950 to 1,982 s each on 16 vCPUs (AMD EPYC).", "HSE06 levels in VASP, 4 runs (100 to 103 atoms): 227 to 317 s each on 16 vCPUs (AMD EPYC, Intel Xeon).", "r²SCAN optical spectrum in VASP, 4 runs (100 to 103 atoms): 874 to 988 s each on 16 vCPUs (AMD EPYC, Intel Xeon).", "r²SCAN response to a field in VASP (again, by damped steps, as the Born charges had missed their sum rule), 3 runs (100 to 103 atoms): 3,549 to 6,747 s each on 16 vCPUs (AMD EPYC, Intel Xeon)."]}